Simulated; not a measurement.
{"material": "amorphous SiO₂/largely crystalline HfO₂ with an oxide layer of 75% Ac and 25% Pm", "family": "dipole layers between amorphous silica and largely crystalline hafnia", "design": {"dopant": "Ac", "codopant": "Pm", "share": 25}, "added_cations_1e14_per_cm2": {"Ac": 5.44, "Pm": 1.81}, "method": "Learned potentials made this structure. NEP89 quenched the two films, and PET-MAD relaxed them, and then, with every mass set to 25 u, melted the middle of the stack at 5000 K, held it at 3200 K for 4.5 ps, cooled it to 1400 K in 9 ps and then to 100 K, and relaxed it. r²SCAN in our DFT code at 500 eV (PAW, Γ point, dipole correction) then relaxed it for up to 12 steps, towards 0.12 eV/Å. Atoms tagged 0 stayed where the potentials put them, and those tagged 2 moved as one body. The undoped stacks' and crystalline oxides' values were calculated beforehand in our DFT code, with the same PAW files. A threshold shift is the vacuum step of a blank, which is the same stack with a layer of HfO₂, less this stack's. The learned potential is poor for open 4f shells, so it melted La in place of Pm, and only the DFT relaxation tells the two apart. There Pm is trivalent, with its 4f electrons held in the core, so their levels are left out of the gap.", "check_against_measurements": "This method missed its check: for six elements, differences between mean shifts were 0.32 V off, where 0.25 was allowed and predicting no change gives 0.44. That supports a large change's direction, and not its size. The other quantities are unchecked. No measured shift was compared for Ac. No measured shift was compared for Pm.", "limits": "There is no silicon channel, gate metal or fixed charge, and the layer was put at the interface by hand. The potentials have no explicit long-range electrostatics. PET-MAD's energies favour large dipoles more than r²SCAN's do, so it probably exaggerates differences between layers. The slab's free faces can set its gap. The melt's height is fixed by an assumed volume for each oxide, which the added thickness mostly repeats.", "note": "This is one small glass. Its step scatters from glass to glass by 0.6 to 1.2 V, depending on the layer, so only the mean of many is a prediction. A state's shares are as our DFT code divides it among the atoms, and another division would give other shares.", "caution": "Some of these results are doubtful; see the notes after them.", "zero_of_the_shifts": "The blank only adds HfO₂ to HfO₂, which should shift nothing, yet its vacuum step lies 0.26 ± 0.05 V from that of the stack with no layer, for an unknown cause. So the zero of these shifts is unsure by about that much, and those from the blank were mostly more negative than the measured ones.", "threshold_shift_of_all_cells_V": {"mean": -0.536, "standard_error": 0.059, "cells": 127, "mean_from_the_stack_with_no_layer": -0.267}, "r2SCAN": {"vacuum_step_hafnia_less_silica_eV": -1.292, "slab_gap_eV": 4.127, "highest_filled_state_shares": {"O": 0.91, "Si": 0.0, "Hf": 0.01, "Pm": 0.01, "Ac": 0.07}, "lowest_empty_state_shares": {"O": 0.39, "Si": 0.0, "Hf": 0.61, "Pm": 0.0, "Ac": 0.0}, "threshold_shift_V": -0.301, "largest_force_left_eV_per_angstrom": 0.69, "dopants": {"Ac": {"effective_coordination_number": 6.08, "oxygen_bond_angstrom": 2.529, "share_of_its_oxygens_on_Si": 0.38, "share_of_its_oxygens_on_Hf": 0.54}, "Pm": {"effective_coordination_number": 5.47, "oxygen_bond_angstrom": 2.366, "share_of_its_oxygens_on_Si": 0.09, "share_of_its_oxygens_on_Hf": 0.82}}, "Si_O_Si_bridges": 44, "oxygens_on_one_Si": 8, "O_O_bonds": 0}, "structure_from_the_learned_potentials": {"cell_angstrom": [10.5, 10.5, 29.0], "elements": "O O O Si O O Si O O Si Si Si O O Si Si O Si O Si O Si Si Si O O Si O Si O O O Si Si O O Si O O Si O O Si O O O O O O O O O O Si O Si Si O O Si O O O O O O O O Si O O O O O O O Hf Hf Hf Hf Hf Hf O Hf O Hf O O O O Hf O Hf O O O Hf O O Hf O O O O O O Hf Hf O O O O Hf Hf O O O O O O O O O O Hf O O O O O Hf Hf Hf Hf O Hf O Hf O O O O O Hf O Pm Ac O O O O O Ac O Pm Ac O Ac O O O Ac Ac O", "tags": "10010000100000111011110111110010001010000100001011110011000110000111010121122221211111121222112222112211111121212121211121222121221122221212122111111111111111111111", "positions_angstrom": [[0.964, 0.179, 12.566], [1.394, 6.51, 7.302], [8.62, 4.161, 5.045], [0.231, 7.029, 10.979], [8.257, 10.079, 8.584], [5.277, 7.773, 5.516], [3.845, 8.242, 6.084], [9.301, 0.424, 6.483], [5.353, 8.186, 10.086], [4.896, 7.31, 8.795], [1.675, 0.043, 8.67], [8.517, 4.153, 8.173], [9.757, 8.275, 7.216], [2.667, 0.768, 7.633], [8.113, 10.025, 10.173], [6.018, 1.714, 10.689], [6.133, 2.192, 12.236], [6.628, 7.547, 6.37], [4.069, 6.105, 9.558], [2.404, 10.388, 11.824], [4.496, 1.764, 10.04], [6.53, 7.955, 11.179], [4.367, 3.67, 6.087], [3.101, 7.618, 13.153], [9.33, 0.029, 11.116], [9.68, 5.944, 11.651], [8.23, 5.33, 11.129], [0.01, 8.296, 11.991], [2.022, 5.938, 5.919], [6.277, 7.185, 7.937], [7.928, 8.472, 10.563], [3.202, 4.806, 5.953], [3.911, 0.792, 6.623], [8.727, 9.536, 7.134], [6.551, 2.666, 9.447], [3.847, 7.892, 7.688], [10.069, 9.85, 12.408], [3.892, 2.138, 5.664], [4.679, 3.568, 7.677], [0.535, 7.675, 8.022], [0.061, 2.708, 6.213], [7.98, 4.078, 12.111], [7.195, 4.681, 5.715], [7.486, 8.92, 6.302], [1.434, 8.998, 8.266], [0.747, 5.16, 5.202], [9.248, 9.907, 13.796], [3.81, 9.864, 5.842], [10.374, 7.235, 9.437], [6.765, 0.298, 10.636], [6.159, 8.584, 12.589], [3.508, 0.804, 12.554], [7.202, 4.192, 7.253], [10.064, 4.243, 5.864], [6.959, 6.343, 11.422], [3.221, 5.755, 10.923], [5.148, 2.332, 8.605], [7.341, 6.294, 5.654], [0.371, 0.977, 8.469], [6.983, 3.305, 13.144], [2.174, 0.06, 10.221], [2.702, 7.331, 5.33], [9.688, 4.899, 7.316], [8.979, 2.593, 8.289], [5.714, 4.137, 5.237], [1.741, 6.482, 10.982], [3.112, 4.22, 11.228], [8.35, 4.909, 9.594], [9.943, 1.676, 7.338], [3.904, 6.465, 12.291], [5.21, 1.019, 7.618], [2.803, 8.846, 12.156], [10.031, 0.788, 23.955], [9.983, 9.73, 20.268], [1.735, 2.646, 14.959], [1.282, 3.182, 21.939], [3.034, 4.599, 22.421], [1.281, 1.936, 23.527], [8.287, 7.181, 23.53], [3.362, 5.537, 18.524], [6.534, 4.6, 22.42], [8.411, 3.036, 19.796], [6.742, 5.542, 16.297], [8.483, 8.274, 19.801], [9.948, 4.426, 20.193], [6.608, 10.47, 18.093], [5.084, 6.558, 19.308], [8.293, 8.43, 21.948], [4.432, 3.86, 18.018], [1.283, 5.709, 22.14], [10.034, 9.845, 22.433], [1.285, 8.431, 21.947], [1.194, 3.191, 19.689], [4.639, 2.148, 15.183], [10.037, 8.477, 23.91], [3.033, 8.479, 23.903], [8.283, 1.934, 23.525], [3.031, 3.231, 23.896], [6.861, 0.465, 16.207], [6.099, 6.991, 17.45], [10.032, 3.23, 23.901], [4.782, 0.461, 22.137], [10.256, 7.297, 19.494], [8.49, 9.343, 18.04], [6.537, 9.336, 20.158], [10.103, 5.032, 15.402], [4.618, 8.415, 19.848], [10.276, 6.638, 14.374], [4.785, 5.713, 22.132], [8.012, 1.241, 18.876], [6.53, 3.23, 23.891], [3.409, 10.221, 15.834], [3.031, 9.847, 22.43], [8.741, 9.189, 15.681], [3.038, 6.036, 23.949], [6.521, 3.765, 20.166], [8.285, 0.457, 22.141], [10.176, 1.876, 20.027], [10.331, 7.864, 15.979], [3.055, 9.591, 20.356], [3.032, 0.791, 23.952], [9.715, 0.354, 16.36], [1.28, 0.459, 22.142], [4.78, 3.187, 21.937], [6.532, 9.848, 22.429], [5.313, 1.433, 18.542], [6.534, 6.037, 23.948], [6.86, 8.313, 16.003], [8.288, 3.181, 21.939], [8.285, 5.71, 22.137], [10.001, 0.524, 18.445], [4.642, 2.901, 19.819], [4.781, 1.936, 23.521], [4.786, 7.183, 23.527], [10.033, 6.035, 23.953], [10.034, 4.596, 22.425], [1.514, 4.742, 18.239], [1.284, 7.182, 23.532], [3.143, 4.457, 20.307], [6.536, 8.479, 23.901], [2.661, 7.467, 18.927], [4.784, 8.435, 21.945], [6.53, 0.79, 23.95], [1.264, 8.645, 19.814], [0.617, 2.18, 17.744], [10.112, 2.533, 15.476], [6.248, 6.613, 14.112], [5.128, 8.957, 17.976], [7.719, 6.808, 18.686], [2.813, 2.007, 19.534], [4.094, 8.039, 14.358], [8.52, 7.366, 14.158], [3.39, 3.089, 13.317], [7.821, 2.693, 14.356], [9.734, 5.625, 17.865], [5.248, 10.376, 14.363], [4.142, 6.447, 16.829], [2.489, 8.254, 16.394], [1.776, 7.047, 13.937], [1.174, 9.802, 18.18], [8.51, 3.702, 17.87], [2.929, 1.676, 16.988], [6.416, 3.182, 16.49], [5.805, 4.249, 13.702]]}, "structure_after_r2SCAN": {"cell_angstrom": [10.5, 10.5, 29.0], "elements": "O O O Si O O Si O O Si Si Si O O Si Si O Si O Si O Si Si Si O O Si O Si O O O Si Si O O Si O O Si O O Si O O O O O O O O O O Si O Si Si O O Si O O O O O O O O Si O O O O O O O Hf Hf Hf Hf Hf Hf O Hf O Hf O O O O Hf O Hf O O O Hf O O Hf O O O O O O Hf Hf O O O O Hf Hf O O O O O O O O O O Hf O O O O O Hf Hf Hf Hf O Hf O Hf O O O O O Hf O Pm Ac O O O O O Ac O Pm Ac O Ac O O O Ac Ac O", "tags": "10010000100000111011110111110010001010000100001011110011000110000111010121122221211111121222112222112211111121212121211121222121221122221212122111111111111111111111", "positions_angstrom": [[0.98, -0.047, 12.586], [1.394, 6.51, 7.302], [8.62, 4.161, 5.045], [0.237, 6.886, 10.895], [8.257, 10.079, 8.584], [5.277, 7.773, 5.516], [3.845, 8.242, 6.084], [9.301, 0.424, 6.483], [5.332, 8.18, 10.081], [4.896, 7.31, 8.795], [1.675, 0.043, 8.67], [8.517, 4.153, 8.173], [9.757, 8.275, 7.216], [2.667, 0.768, 7.633], [8.116, 9.948, 10.166], [6.047, 1.655, 10.66], [6.186, 2.082, 12.221], [6.628, 7.547, 6.37], [4.108, 6.052, 9.488], [2.402, 10.251, 11.778], [4.514, 1.735, 10.036], [6.538, 7.87, 11.136], [4.367, 3.67, 6.087], [3.019, 7.509, 12.975], [9.348, -0.083, 11.109], [9.744, 5.748, 11.493], [8.215, 5.279, 11.102], [-0.027, 8.125, 11.928], [2.022, 5.938, 5.919], [6.277, 7.185, 7.937], [7.922, 8.387, 10.492], [3.202, 4.806, 5.953], [3.911, 0.792, 6.623], [8.727, 9.536, 7.134], [6.569, 2.627, 9.426], [3.847, 7.892, 7.688], [10.072, 9.668, 12.368], [3.892, 2.138, 5.664], [4.679, 3.568, 7.677], [0.535, 7.675, 8.022], [0.061, 2.708, 6.213], [7.965, 3.955, 11.971], [7.195, 4.681, 5.715], [7.486, 8.92, 6.302], [1.434, 8.998, 8.266], [0.747, 5.16, 5.202], [9.212, 9.608, 13.733], [3.81, 9.864, 5.842], [10.343, 7.205, 9.386], [6.772, 0.231, 10.598], [6.185, 8.506, 12.541], [3.539, 0.608, 12.516], [7.202, 4.192, 7.253], [10.064, 4.243, 5.864], [6.897, 6.247, 11.299], [3.219, 5.621, 10.8], [5.148, 2.332, 8.605], [7.341, 6.294, 5.654], [0.371, 0.977, 8.469], [7.104, 3.184, 13.097], [2.146, 0.089, 10.209], [2.702, 7.331, 5.33], [9.688, 4.899, 7.316], [8.979, 2.593, 8.289], [5.714, 4.137, 5.237], [1.75, 6.361, 10.819], [3.105, 4.08, 11.048], [8.3, 4.919, 9.544], [9.943, 1.676, 7.338], [3.847, 6.296, 12.214], [5.21, 1.019, 7.618], [2.775, 8.671, 11.883], [10.14, 0.856, 23.749], [10.101, 9.819, 20.092], [1.817, 2.664, 14.839], [1.39, 3.249, 21.733], [3.143, 4.667, 22.215], [1.39, 2.004, 23.321], [8.396, 7.249, 23.324], [3.464, 5.604, 18.281], [6.642, 4.668, 22.214], [8.524, 3.178, 19.587], [6.803, 5.484, 16.236], [8.631, 8.319, 19.62], [10.06, 4.549, 20.013], [6.688, 10.542, 18.097], [5.179, 6.583, 19.124], [8.402, 8.498, 21.742], [4.509, 3.918, 17.81], [1.392, 5.777, 21.934], [10.143, 9.913, 22.227], [1.394, 8.498, 21.741], [1.297, 3.316, 19.474], [4.753, 1.989, 15.096], [10.146, 8.545, 23.704], [3.142, 8.547, 23.697], [8.391, 2.002, 23.319], [3.14, 3.299, 23.69], [7.047, 0.324, 16.137], [6.226, 7.005, 17.268], [10.141, 3.298, 23.695], [4.891, 0.528, 21.931], [10.392, 7.398, 19.265], [8.594, 9.451, 17.924], [6.656, 9.434, 20.007], [10.264, 5.095, 15.44], [4.69, 8.432, 19.635], [10.152, 6.636, 14.276], [4.893, 5.781, 21.926], [8.105, 1.377, 18.72], [6.639, 3.298, 23.685], [3.41, 10.111, 15.724], [3.14, 9.915, 22.224], [8.68, 9.485, 15.725], [3.146, 6.104, 23.743], [6.629, 3.873, 19.981], [8.394, 0.525, 21.935], [10.27, 1.998, 19.884], [10.08, 7.871, 15.862], [3.169, 9.666, 20.161], [3.141, 0.858, 23.746], [9.762, 0.598, 16.256], [1.389, 0.526, 21.936], [4.889, 3.255, 21.731], [6.641, 9.916, 22.223], [5.403, 1.513, 18.385], [6.643, 6.105, 23.742], [6.982, 8.217, 15.757], [8.397, 3.249, 21.733], [8.394, 5.778, 21.931], [10.107, 0.662, 18.317], [4.718, 3.005, 19.611], [4.89, 2.004, 23.315], [4.894, 7.251, 23.321], [10.142, 6.103, 23.747], [10.143, 4.664, 22.219], [1.573, 4.905, 18.034], [1.393, 7.25, 23.326], [3.234, 4.563, 20.101], [6.644, 8.547, 23.695], [2.782, 7.552, 18.746], [4.892, 8.503, 21.739], [6.639, 0.858, 23.744], [1.388, 8.754, 19.597], [0.747, 2.301, 17.638], [10.246, 2.777, 15.508], [6.115, 6.473, 14.015], [5.314, 8.998, 17.836], [7.853, 6.881, 18.516], [2.905, 2.106, 19.406], [3.982, 7.998, 14.166], [8.388, 6.604, 13.604], [3.51, 2.968, 13.167], [8.057, 2.602, 14.248], [9.834, 5.745, 17.676], [5.294, 10.225, 14.263], [4.232, 6.517, 16.614], [2.394, 8.195, 16.147], [1.672, 7.006, 13.756], [1.248, 9.909, 17.983], [8.737, 3.772, 17.66], [3.01, 1.618, 16.826], [6.539, 3.115, 16.326], [5.918, 4.064, 13.748]]}, "notes_on_the_results": {"known_limit": "Where our DFT code holds a lanthanide's 4f shell in the core, it uses pslibrary's PAW files with an added f projector. That projector was set by agreement with VASP, so a repeat in VASP isn't wholly independent. "}, "run_times": ["melt and quench of 2 cells with the learned potential PET-MAD, 64 runs (164 atoms): 2,032 to 6,404 s each on 4 vCPUs (AMD EPYC, Intel Xeon).", "r²SCAN relaxation in our DFT code, 127 runs (164 atoms): 385 to 2,608 s each on 16 vCPUs (AMD EPYC, Intel Xeon).", "HSE06 single point in our DFT code, 4 runs (164 atoms): 927 to 1,540 s each on 16 vCPUs (AMD EPYC)."]}